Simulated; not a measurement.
{"formula": "YScAu4", "space_group": "P4/mmm", "property": "electron–phonon coupling and superconductivity", "method": {"name": "Harmonic phonons and their coupling to the electrons by linear response in r²SCAN, without spin–orbit coupling, and then the isotropic Eliashberg equations, with an assumed μ* of 0.13, the conventional value (arXiv:cond-mat/9604124), which we take at the phonons' root mean square energy", "program": "dft", "known_error": "In our tests on 39 superconductors it gave 0.3 to 5.5 times the measured transition temperature, and typically 1.3 times, on 20 its λ was typically 1.5 times the value inferred from experiment, and a few metals that hardly superconduct, or don't, got transitions of up to 12 K."}, "notes": ["The mesh of phonons stands for a supercell 14 Å wide. The electrons' smearing of 0.4 eV, with which the phonons were calculated, can hide a weak charge-density wave. For the sums over the Fermi surface, the phonons and their coupling were interpolated onto a much denser mesh.", "With an eighth of the points on the mesh for the Fermi surface, λ comes out within 1%. The full mesh's density of states is within 3% of the converged one. The phonons' own mesh wasn't refined. At q = (0, 0, 0.5), q = (0.5, 0, 0.5) and q = (0.5, 0.5, 0.5) in the reciprocal axes of the cell that is given, where a distortion would double the primitive cell, the phonons are merely interpolated, so an instability there could be missed.", "Spin–orbit coupling is left out, which may matter with Au.", "A transition temperature of zero means that none was found down to 0.1 K."], "values": {"electron_phonon_coupling_lambda": 0.19, "lambda_by_the_element_that_moves": {"Y": 0.02, "Sc": 0.03, "Au": 0.14}, "three_lowest_branches_share_of_lambda_percent": 26, "most_strongly_coupled_share_of_the_zone_that_gives_half_of_lambda_percent": 44, "superconducting_temperature_K": 0.0, "superconducting_temperature_at_other_mu_star_K": {"0.10": 0, "0.16": 0}, "superconducting_temperature_anisotropic_K": 0.0, "sommerfeld_coefficient_with_phonon_enhancement_mJ_per_K2_per_mol_of_formula_units": 5.7, "states_of_both_spins_at_fermi_level_per_eV_per_atom": 0.34, "plasma_energy_eV": 4.4, "root_mean_square_fermi_speed_1e6_m_per_s": 0.66, "coupling_weighted_logarithmic_mean_phonon_energy_meV": 11, "coupling_weighted_root_mean_square_phonon_energy_meV": 15, "lambda_times_mean_square_phonon_energy_meV2": 42, "phonon_energy_below_which_half_of_lambda_lies_meV": 9.5, "highest_phonon_energy_meV": 29}, "structure": {"cell": {"a": 3.634, "c": 8.902}, "sites": [["Y", "1a", 0, 0, 0], ["Sc", "1d", 0.5, 0.5, 0.5], ["Au", "2g", 0, 0, 0.342], ["Au", "2h", 0.5, 0.5, 0.1737]], "relaxed_in": "r²SCAN", "starting_structure": "a calculated one from the Open Quantum Materials Database"}, "ground_state": {"method": "r²SCAN", "program": "dft", "energy_above_hull_meV_per_atom": 16, "magnetic_order": "none"}, "run_times": {"this_property": ["r²SCAN single point, 2 runs (6 atoms): 4 s (100 k-points) and 8 s (726 k-points) on 4 vCPUs (AMD EPYC).", "r²SCAN relaxation (6 atoms, 300 k-points, 4 steps): 10 s on 4 vCPUs (AMD EPYC).", "r²SCAN DFPT electron–phonon coupling with its ground state, Boltzmann resistivity and Eliashberg equations (6 atoms, 128 k-points, 16-point q-mesh, 3,456-point fine k- and q-mesh): 16 min on 16 vCPUs (AMD EPYC).", "Together these used 4.4 vCPU-hours."]}}